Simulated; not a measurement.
{"series": "XPS lines: the dangling bond left at site 109 in a stack of SiO₂ on relaxed Si₀.₅Ge₀.₅(001), and in stacks of the same bonding, by the channel's share of Ge", "what_changes": "the channel's share of Ge. The atom with the hole differs too, as each member says", "about": "These values are gathered from the members' own records, and the series may have further members that aren't given here. A pair of members is compared in the methods that have both. The methods disagree on it if two put it in opposite orders, each by more than any stated margin, and it's otherwise too close to tell if one is within that margin. Signs are counted likewise. A percentage is null where the mean size is within the margin. Agreement between methods doesn't show that they're right.", "quantities": [{"quantity": "the change that the defect makes in an atom's Ge 2p binding energy, in eV, with the defect in charge −1", "methods_and_checks": [{"for": ["25%: a dangling bond on Ge, backed by three Si (built at H109), 0.4 Å into the Si₀.₇₅Ge₀.₂₅ from interface 2: Ge3, 0.0 Å from the defect's centre, with bonds to three Si"], "about": "XPS binding energies by ΔSCF in VASP 6.6.1, with plane waves to 420 eV and PAW potentials, in the screened hybrid HSE06, the meta-GGA r²SCAN and the GGA PBEsol, each self-consistent. A binding energy is the total energy with one core electron taken from one atom, less the ground state's, with the atoms held. The valence electrons relax about the hole. The hole is spherical and has no spin, and the other core electrons are frozen, so there are no multiplets, spin–orbit splittings, satellites or widths. The structures were relaxed beforehand in our DFT code's HSE06. The runs have the one k-point (¼, ¼, ¼). The electron leaves the cell, and the hole's periodic images are removed by this study's own solution of Komsa and Pasquarello's model, with the layers' calculated optical permittivities. That leaves a lone hole at its nearest interface, with the thick layer on each side going on for ever, and with any layer of under 8.5 Å between them as it is. No layer has free carriers. The defect has the lowest form that a search found near its site, from starts that were built by rule or proposed by learned potentials. It's named as it was built, and its bonds show what it became. Only a few of the added and near atoms have a hole. Most near ones were picked for a bond to an added atom or for the largest change of their potential in our DFT code, so they aren't typical. Each charge has the spin that a search for lower electronic states found in our DFT code, and keeps it with the hole. Of the charges that stayed at the defect, those given are up to three that HSE06 has lowest as the Fermi level crosses the gap of Si₀.₇₅Ge₀.₂₅, with the one at its top, and the neutral one of a bare O vacancy. None under −4 was tried, and those over +4 only for some impurities and added protons. The defect's own images are removed by that model too, with static permittivities, and its cell is lined up with the clean stack at the far atoms. Each binding energy is calculated as a difference from the same line in a gas. A shift uses no measured value. The valence edge of Si₀.₇₅Ge₀.₂₅ is its bulk's, at the layer's middle in the clean stack, in each functional's own bands, and a crystal's includes spin–orbit coupling. Its distance from this cell's last filled level is our DFT code's, with r²SCAN's for PBEsol. A measurement from the Fermi level is higher by that level's height over the edge. Against measurements, this study's HSE06 values (r²SCAN's at metals) were off on average by 0.32 eV (28.4%) in 55 shifts of atoms at interfaces or defects (with the right sign in 50 of the 51 of 0.3 eV or more), 0.33 eV (12.1%) in 16 shifts between layers (with the right sign in 16 of the 16 of 0.3 eV or more) and 0.42 eV (42% of a typical shift of 1 eV) in 38 lines counted from another element's or from a metal's Fermi level. Our marks are 25% with nine right signs in ten for each of the first two groups, and 0.5 eV for the third. By those, the first misses. Without GeO₂'s values, whose miss led us to change Ge's PAW file, the first group was 0.29 eV (26.6%) off, and the first misses. 49 more measured values have no calculated one. A measured peak's assignment to a bonding is itself often inferred, and some were measured on another shell, as Ga's and Ge's 3d. Of the shifts in the first two groups, Ge's 5 were 0.70 eV (39%) off, too small. As a test of the frozen core, HSE06's shifts between gas molecules were set against all-electron ΔSCF in PySCF: Ge 2p was, on average over 4 shifts, 0.04 eV (1%) too large. Each value is one atom's, in one small model, and atoms of one bonding differ by a few tenths of an eV in a glass. The core is frozen but for the hole."}, {"for": ["50%: a dangling bond on Ge, backed by two Si and one Ge (built at H109), 0.3 Å into the Si₀.₅Ge₀.₅ from interface 2: Ge3, 0.0 Å from the defect's centre, with bonds to two Si and one Ge"], "about": "XPS binding energies by ΔSCF in VASP 6.6.1, with plane waves to 420 eV and PAW potentials, in the screened hybrid HSE06, the meta-GGA r²SCAN and the GGA PBEsol, each self-consistent. A binding energy is the total energy with one core electron taken from one atom, less the ground state's, with the atoms held. The valence electrons relax about the hole. The hole is spherical and has no spin, and the other core electrons are frozen, so there are no multiplets, spin–orbit splittings, satellites or widths. The structures were relaxed beforehand in our DFT code's HSE06. The runs have the one k-point (¼, ¼, ¼). The electron leaves the cell, and the hole's periodic images are removed by this study's own solution of Komsa and Pasquarello's model, with the layers' calculated optical permittivities. That leaves a lone hole at its nearest interface, with the thick layer on each side going on for ever, and with any layer of under 8.5 Å between them as it is. No layer has free carriers. The defect has the lowest form that a search found near its site, from starts that were built by rule or proposed by learned potentials. It's named as it was built, and its bonds show what it became. Only a few of the added and near atoms have a hole. Most near ones were picked for a bond to an added atom or for the largest change of their potential in our DFT code, so they aren't typical. Each charge has the spin that a search for lower electronic states found in our DFT code, and keeps it with the hole. Of the charges that stayed at the defect, those given are up to three that HSE06 has lowest as the Fermi level crosses the gap of Si₀.₅Ge₀.₅, with the one at its top, and the neutral one of a bare O vacancy. None under −4 was tried, and those over +4 only for some impurities and added protons. The defect's own images are removed by that model too, with static permittivities, and its cell is lined up with the clean stack at the far atoms. Each binding energy is calculated as a difference from the same line in a gas. A shift uses no measured value. The valence edge of Si₀.₅Ge₀.₅ is its bulk's, at the layer's middle in the clean stack, in each functional's own bands, and a crystal's includes spin–orbit coupling. Its distance from this cell's last filled level is our DFT code's, with r²SCAN's for PBEsol. A measurement from the Fermi level is higher by that level's height over the edge. Against measurements, this study's HSE06 values (r²SCAN's at metals) were off on average by 0.32 eV (28.4%) in 55 shifts of atoms at interfaces or defects (with the right sign in 50 of the 51 of 0.3 eV or more), 0.33 eV (12.1%) in 16 shifts between layers (with the right sign in 16 of the 16 of 0.3 eV or more) and 0.42 eV (42% of a typical shift of 1 eV) in 38 lines counted from another element's or from a metal's Fermi level. Our marks are 25% with nine right signs in ten for each of the first two groups, and 0.5 eV for the third. By those, the first misses. Without GeO₂'s values, whose miss led us to change Ge's PAW file, the first group was 0.29 eV (26.6%) off, and the first misses. 49 more measured values have no calculated one. A measured peak's assignment to a bonding is itself often inferred, and some were measured on another shell, as Ga's and Ge's 3d. Of the shifts in the first two groups, Ge's 5 were 0.70 eV (39%) off, too small. As a test of the frozen core, HSE06's shifts between gas molecules were set against all-electron ΔSCF in PySCF: Ge 2p was, on average over 4 shifts, 0.04 eV (1%) too large. Each value is one atom's, in one small model, and atoms of one bonding differ by a few tenths of an eV in a glass. The core is frozen but for the hole."}, {"for": ["75%: a dangling bond on Ge, backed by two Ge and one Si (built at H109), 0.3 Å into the Si₀.₂₅Ge₀.₇₅ from interface 2: Ge3, 0.0 Å from the defect's centre, with bonds to two Ge and one Si"], "about": "XPS binding energies by ΔSCF in VASP 6.6.1, with plane waves to 420 eV and PAW potentials, in the screened hybrid HSE06, the meta-GGA r²SCAN and the GGA PBEsol, each self-consistent. A binding energy is the total energy with one core electron taken from one atom, less the ground state's, with the atoms held. The valence electrons relax about the hole. The hole is spherical and has no spin, and the other core electrons are frozen, so there are no multiplets, spin–orbit splittings, satellites or widths. The structures were relaxed beforehand in our DFT code's HSE06. The runs have the one k-point (¼, ¼, ¼). The electron leaves the cell, and the hole's periodic images are removed by this study's own solution of Komsa and Pasquarello's model, with the layers' calculated optical permittivities. That leaves a lone hole at its nearest interface, with the thick layer on each side going on for ever, and with any layer of under 8.5 Å between them as it is. No layer has free carriers. The defect has the lowest form that a search found near its site, from starts that were built by rule or proposed by learned potentials. It's named as it was built, and its bonds show what it became. Only a few of the added and near atoms have a hole. Most near ones were picked for a bond to an added atom or for the largest change of their potential in our DFT code, so they aren't typical. Each charge has the spin that a search for lower electronic states found in our DFT code, and keeps it with the hole. Of the charges that stayed at the defect, those given are up to three that HSE06 has lowest as the Fermi level crosses the gap of Si₀.₂₅Ge₀.₇₅, with the one at its top, and the neutral one of a bare O vacancy. None under −4 was tried, and those over +4 only for some impurities and added protons. The defect's own images are removed by that model too, with static permittivities, and its cell is lined up with the clean stack at the far atoms. Each binding energy is calculated as a difference from the same line in a gas. A shift uses no measured value. The valence edge of Si₀.₂₅Ge₀.₇₅ is its bulk's, at the layer's middle in the clean stack, in each functional's own bands, and a crystal's includes spin–orbit coupling. Its distance from this cell's last filled level is our DFT code's, with r²SCAN's for PBEsol. A measurement from the Fermi level is higher by that level's height over the edge. Against measurements, this study's HSE06 values (r²SCAN's at metals) were off on average by 0.32 eV (28.4%) in 55 shifts of atoms at interfaces or defects (with the right sign in 50 of the 51 of 0.3 eV or more), 0.33 eV (12.1%) in 16 shifts between layers (with the right sign in 16 of the 16 of 0.3 eV or more) and 0.42 eV (42% of a typical shift of 1 eV) in 38 lines counted from another element's or from a metal's Fermi level. Our marks are 25% with nine right signs in ten for each of the first two groups, and 0.5 eV for the third. By those, the first misses. Without GeO₂'s values, whose miss led us to change Ge's PAW file, the first group was 0.29 eV (26.6%) off, and the first misses. 49 more measured values have no calculated one. A measured peak's assignment to a bonding is itself often inferred, and some were measured on another shell, as Ga's and Ge's 3d. Of the shifts in the first two groups, Ge's 5 were 0.70 eV (39%) off, too small. As a test of the frozen core, HSE06's shifts between gas molecules were set against all-electron ΔSCF in PySCF: Ge 2p was, on average over 4 shifts, 0.04 eV (1%) too large. Each value is one atom's, in one small model, and atoms of one bonding differ by a few tenths of an eV in a glass. The core is frozen but for the hole."}], "members": [{"member": "25%: a dangling bond on Ge, backed by three Si (built at H109), 0.4 Å into the Si₀.₇₅Ge₀.₂₅ from interface 2: Ge3, 0.0 Å from the defect's centre, with bonds to three Si", "HSE06": -1.58, "r²SCAN": -1.57, "PBEsol": -1.37}, {"member": "50%: a dangling bond on Ge, backed by two Si and one Ge (built at H109), 0.3 Å into the Si₀.₅Ge₀.₅ from interface 2: Ge3, 0.0 Å from the defect's centre, with bonds to two Si and one Ge", "HSE06": -1.52, "r²SCAN": -1.5, "PBEsol": -1.31}, {"member": "75%: a dangling bond on Ge, backed by two Ge and one Si (built at H109), 0.3 Å into the Si₀.₂₅Ge₀.₇₅ from interface 2: Ge3, 0.0 Å from the defect's centre, with bonds to two Ge and one Si", "HSE06": -1.41, "r²SCAN": -1.39, "PBEsol": -1.21}], "agreement": {"margin": 0.1, "all methods": {"on_each_member's_sign": {"agree": 3, "disagree": 0}, "on_each_pair's_order": {"agree": 1, "disagree": 0, "too_close_to_tell": 2}}, "r²SCAN against HSE06": {"on_each_member's_sign": {"agree": 3, "disagree": 0}, "on_each_pair's_order": {"agree": 2, "disagree": 0, "too_close_to_tell": 1}, "mean_difference": 0.0167, "mean_absolute_difference_as_percent_of_the_mean_size": 1.1, "mean_absolute_difference_in_changes_between_members_as_percent_of_their_mean_size": 5.9}, "PBEsol against HSE06": {"on_each_member's_sign": {"agree": 3, "disagree": 0}, "on_each_pair's_order": {"agree": 1, "disagree": 0, "too_close_to_tell": 2}, "mean_difference": 0.207, "mean_absolute_difference_as_percent_of_the_mean_size": 13.7, "mean_absolute_difference_in_changes_between_members_as_percent_of_their_mean_size": 5.9}}}, {"quantity": "the change that the defect makes in an atom's O 1s binding energy, in eV, with the defect in charge −1", "methods_and_checks": [{"for": ["25%: a dangling bond on Ge, backed by three Si (built at H109), 0.4 Å into the Si₀.₇₅Ge₀.₂₅ from interface 2: O172, 3.4 Å from the defect's centre, with bonds to two Si"], "about": "XPS binding energies by ΔSCF in VASP 6.6.1, with plane waves to 420 eV and PAW potentials, in the screened hybrid HSE06, the meta-GGA r²SCAN and the GGA PBEsol, each self-consistent. A binding energy is the total energy with one core electron taken from one atom, less the ground state's, with the atoms held. The valence electrons relax about the hole. The hole is spherical and has no spin, and the other core electrons are frozen, so there are no multiplets, spin–orbit splittings, satellites or widths. The structures were relaxed beforehand in our DFT code's HSE06. The runs have the one k-point (¼, ¼, ¼). The electron leaves the cell, and the hole's periodic images are removed by this study's own solution of Komsa and Pasquarello's model, with the layers' calculated optical permittivities. That leaves a lone hole at its nearest interface, with the thick layer on each side going on for ever, and with any layer of under 8.5 Å between them as it is. No layer has free carriers. The defect has the lowest form that a search found near its site, from starts that were built by rule or proposed by learned potentials. It's named as it was built, and its bonds show what it became. Only a few of the added and near atoms have a hole. Most near ones were picked for a bond to an added atom or for the largest change of their potential in our DFT code, so they aren't typical. Each charge has the spin that a search for lower electronic states found in our DFT code, and keeps it with the hole. Of the charges that stayed at the defect, those given are up to three that HSE06 has lowest as the Fermi level crosses the gap of Si₀.₇₅Ge₀.₂₅, with the one at its top, and the neutral one of a bare O vacancy. None under −4 was tried, and those over +4 only for some impurities and added protons. The defect's own images are removed by that model too, with static permittivities, and its cell is lined up with the clean stack at the far atoms. Each binding energy is calculated as a difference from the same line in a gas, and put on an absolute scale by the measured O 1s at 539.9 eV in H₂O (as given in Huang, J. Chem. Theory Comput., 20, 7990, 2024). A shift uses no measured value. The valence edge of Si₀.₇₅Ge₀.₂₅ is its bulk's, at the layer's middle in the clean stack, in each functional's own bands, and a crystal's includes spin–orbit coupling. Its distance from this cell's last filled level is our DFT code's, with r²SCAN's for PBEsol. A measurement from the Fermi level is higher by that level's height over the edge. Against measurements, this study's HSE06 values (r²SCAN's at metals) were off on average by 0.32 eV (28.4%) in 55 shifts of atoms at interfaces or defects (with the right sign in 50 of the 51 of 0.3 eV or more), 0.33 eV (12.1%) in 16 shifts between layers (with the right sign in 16 of the 16 of 0.3 eV or more) and 0.42 eV (42% of a typical shift of 1 eV) in 38 lines counted from another element's or from a metal's Fermi level. Our marks are 25% with nine right signs in ten for each of the first two groups, and 0.5 eV for the third. By those, the first misses. Without GeO₂'s values, whose miss led us to change Ge's PAW file, the first group was 0.29 eV (26.6%) off, and the first misses. 49 more measured values have no calculated one. A measured peak's assignment to a bonding is itself often inferred, and some were measured on another shell, as Ga's and Ge's 3d. Of the shifts in the first two groups, O's 12 were 0.50 eV (32.1%) off. As a test of the frozen core, HSE06's shifts between gas molecules were set against all-electron ΔSCF in PySCF: O 1s was, on average over 15 shifts, 0.02 eV (1%) off. Each value is one atom's, in one small model, and atoms of one bonding differ by a few tenths of an eV in a glass. The core is frozen but for the hole."}, {"for": ["50%: a dangling bond on Ge, backed by two Si and one Ge (built at H109), 0.3 Å into the Si₀.₅Ge₀.₅ from interface 2: O172, 3.4 Å from the defect's centre, with bonds to two Si"], "about": "XPS binding energies by ΔSCF in VASP 6.6.1, with plane waves to 420 eV and PAW potentials, in the screened hybrid HSE06, the meta-GGA r²SCAN and the GGA PBEsol, each self-consistent. A binding energy is the total energy with one core electron taken from one atom, less the ground state's, with the atoms held. The valence electrons relax about the hole. The hole is spherical and has no spin, and the other core electrons are frozen, so there are no multiplets, spin–orbit splittings, satellites or widths. The structures were relaxed beforehand in our DFT code's HSE06. The runs have the one k-point (¼, ¼, ¼). The electron leaves the cell, and the hole's periodic images are removed by this study's own solution of Komsa and Pasquarello's model, with the layers' calculated optical permittivities. That leaves a lone hole at its nearest interface, with the thick layer on each side going on for ever, and with any layer of under 8.5 Å between them as it is. No layer has free carriers. The defect has the lowest form that a search found near its site, from starts that were built by rule or proposed by learned potentials. It's named as it was built, and its bonds show what it became. Only a few of the added and near atoms have a hole. Most near ones were picked for a bond to an added atom or for the largest change of their potential in our DFT code, so they aren't typical. Each charge has the spin that a search for lower electronic states found in our DFT code, and keeps it with the hole. Of the charges that stayed at the defect, those given are up to three that HSE06 has lowest as the Fermi level crosses the gap of Si₀.₅Ge₀.₅, with the one at its top, and the neutral one of a bare O vacancy. None under −4 was tried, and those over +4 only for some impurities and added protons. The defect's own images are removed by that model too, with static permittivities, and its cell is lined up with the clean stack at the far atoms. Each binding energy is calculated as a difference from the same line in a gas, and put on an absolute scale by the measured O 1s at 539.9 eV in H₂O (as given in Huang, J. Chem. Theory Comput., 20, 7990, 2024). A shift uses no measured value. The valence edge of Si₀.₅Ge₀.₅ is its bulk's, at the layer's middle in the clean stack, in each functional's own bands, and a crystal's includes spin–orbit coupling. Its distance from this cell's last filled level is our DFT code's, with r²SCAN's for PBEsol. A measurement from the Fermi level is higher by that level's height over the edge. Against measurements, this study's HSE06 values (r²SCAN's at metals) were off on average by 0.32 eV (28.4%) in 55 shifts of atoms at interfaces or defects (with the right sign in 50 of the 51 of 0.3 eV or more), 0.33 eV (12.1%) in 16 shifts between layers (with the right sign in 16 of the 16 of 0.3 eV or more) and 0.42 eV (42% of a typical shift of 1 eV) in 38 lines counted from another element's or from a metal's Fermi level. Our marks are 25% with nine right signs in ten for each of the first two groups, and 0.5 eV for the third. By those, the first misses. Without GeO₂'s values, whose miss led us to change Ge's PAW file, the first group was 0.29 eV (26.6%) off, and the first misses. 49 more measured values have no calculated one. A measured peak's assignment to a bonding is itself often inferred, and some were measured on another shell, as Ga's and Ge's 3d. Of the shifts in the first two groups, O's 12 were 0.50 eV (32.1%) off. As a test of the frozen core, HSE06's shifts between gas molecules were set against all-electron ΔSCF in PySCF: O 1s was, on average over 15 shifts, 0.02 eV (1%) off. Each value is one atom's, in one small model, and atoms of one bonding differ by a few tenths of an eV in a glass. The core is frozen but for the hole."}, {"for": ["75%: a dangling bond on Ge, backed by two Ge and one Si (built at H109), 0.3 Å into the Si₀.₂₅Ge₀.₇₅ from interface 2: O172, 3.4 Å from the defect's centre, with bonds to two Si"], "about": "XPS binding energies by ΔSCF in VASP 6.6.1, with plane waves to 420 eV and PAW potentials, in the screened hybrid HSE06, the meta-GGA r²SCAN and the GGA PBEsol, each self-consistent. A binding energy is the total energy with one core electron taken from one atom, less the ground state's, with the atoms held. The valence electrons relax about the hole. The hole is spherical and has no spin, and the other core electrons are frozen, so there are no multiplets, spin–orbit splittings, satellites or widths. The structures were relaxed beforehand in our DFT code's HSE06. The runs have the one k-point (¼, ¼, ¼). The electron leaves the cell, and the hole's periodic images are removed by this study's own solution of Komsa and Pasquarello's model, with the layers' calculated optical permittivities. That leaves a lone hole at its nearest interface, with the thick layer on each side going on for ever, and with any layer of under 8.5 Å between them as it is. No layer has free carriers. The defect has the lowest form that a search found near its site, from starts that were built by rule or proposed by learned potentials. It's named as it was built, and its bonds show what it became. Only a few of the added and near atoms have a hole. Most near ones were picked for a bond to an added atom or for the largest change of their potential in our DFT code, so they aren't typical. Each charge has the spin that a search for lower electronic states found in our DFT code, and keeps it with the hole. Of the charges that stayed at the defect, those given are up to three that HSE06 has lowest as the Fermi level crosses the gap of Si₀.₂₅Ge₀.₇₅, with the one at its top, and the neutral one of a bare O vacancy. None under −4 was tried, and those over +4 only for some impurities and added protons. The defect's own images are removed by that model too, with static permittivities, and its cell is lined up with the clean stack at the far atoms. Each binding energy is calculated as a difference from the same line in a gas, and put on an absolute scale by the measured O 1s at 539.9 eV in H₂O (as given in Huang, J. Chem. Theory Comput., 20, 7990, 2024). A shift uses no measured value. The valence edge of Si₀.₂₅Ge₀.₇₅ is its bulk's, at the layer's middle in the clean stack, in each functional's own bands, and a crystal's includes spin–orbit coupling. Its distance from this cell's last filled level is our DFT code's, with r²SCAN's for PBEsol. A measurement from the Fermi level is higher by that level's height over the edge. Against measurements, this study's HSE06 values (r²SCAN's at metals) were off on average by 0.32 eV (28.4%) in 55 shifts of atoms at interfaces or defects (with the right sign in 50 of the 51 of 0.3 eV or more), 0.33 eV (12.1%) in 16 shifts between layers (with the right sign in 16 of the 16 of 0.3 eV or more) and 0.42 eV (42% of a typical shift of 1 eV) in 38 lines counted from another element's or from a metal's Fermi level. Our marks are 25% with nine right signs in ten for each of the first two groups, and 0.5 eV for the third. By those, the first misses. Without GeO₂'s values, whose miss led us to change Ge's PAW file, the first group was 0.29 eV (26.6%) off, and the first misses. 49 more measured values have no calculated one. A measured peak's assignment to a bonding is itself often inferred, and some were measured on another shell, as Ga's and Ge's 3d. Of the shifts in the first two groups, O's 12 were 0.50 eV (32.1%) off. As a test of the frozen core, HSE06's shifts between gas molecules were set against all-electron ΔSCF in PySCF: O 1s was, on average over 15 shifts, 0.02 eV (1%) off. Each value is one atom's, in one small model, and atoms of one bonding differ by a few tenths of an eV in a glass. The core is frozen but for the hole."}], "members": [{"member": "25%: a dangling bond on Ge, backed by three Si (built at H109), 0.4 Å into the Si₀.₇₅Ge₀.₂₅ from interface 2: O172, 3.4 Å from the defect's centre, with bonds to two Si", "HSE06": -0.78, "r²SCAN": -0.75, "PBEsol": -0.68}, {"member": "50%: a dangling bond on Ge, backed by two Si and one Ge (built at H109), 0.3 Å into the Si₀.₅Ge₀.₅ from interface 2: O172, 3.4 Å from the defect's centre, with bonds to two Si", "HSE06": -0.79, "r²SCAN": -0.76, "PBEsol": -0.69}, {"member": "75%: a dangling bond on Ge, backed by two Ge and one Si (built at H109), 0.3 Å into the Si₀.₂₅Ge₀.₇₅ from interface 2: O172, 3.4 Å from the defect's centre, with bonds to two Si", "HSE06": -0.75, "r²SCAN": -0.73, "PBEsol": -0.65}], "agreement": {"margin": 0.1, "all methods": {"on_each_member's_sign": {"agree": 3, "disagree": 0}, "on_each_pair's_order": {"agree": 0, "disagree": 0, "too_close_to_tell": 3}}, "r²SCAN against HSE06": {"on_each_member's_sign": {"agree": 3, "disagree": 0}, "on_each_pair's_order": {"agree": 0, "disagree": 0, "too_close_to_tell": 3}, "mean_difference": 0.0267, "mean_absolute_difference_as_percent_of_the_mean_size": 3.4, "mean_absolute_difference_in_changes_between_members_as_percent_of_their_mean_size": null}, "PBEsol against HSE06": {"on_each_member's_sign": {"agree": 3, "disagree": 0}, "on_each_pair's_order": {"agree": 0, "disagree": 0, "too_close_to_tell": 3}, "mean_difference": 0.1, "mean_absolute_difference_as_percent_of_the_mean_size": 12.9, "mean_absolute_difference_in_changes_between_members_as_percent_of_their_mean_size": null}}}, {"quantity": "the change that the defect makes in an atom's O 1s binding energy, in eV, with the defect in charge 0", "methods_and_checks": [{"for": ["25%: a dangling bond on Ge, backed by three Si (built at H109), 0.6 Å into the Si₀.₇₅Ge₀.₂₅ from interface 2: O172, 3.3 Å from the defect's centre, with bonds to two Si"], "about": "XPS binding energies by ΔSCF in VASP 6.6.1, with plane waves to 420 eV and PAW potentials, in the screened hybrid HSE06, the meta-GGA r²SCAN and the GGA PBEsol, each self-consistent. A binding energy is the total energy with one core electron taken from one atom, less the ground state's, with the atoms held. The valence electrons relax about the hole. The hole is spherical and has no spin, and the other core electrons are frozen, so there are no multiplets, spin–orbit splittings, satellites or widths. The structures were relaxed beforehand in our DFT code's HSE06. The runs have the one k-point (¼, ¼, ¼). The electron leaves the cell, and the hole's periodic images are removed by this study's own solution of Komsa and Pasquarello's model, with the layers' calculated optical permittivities. That leaves a lone hole at its nearest interface, with the thick layer on each side going on for ever, and with any layer of under 8.5 Å between them as it is. No layer has free carriers. The defect has the lowest form that a search found near its site, from starts that were built by rule or proposed by learned potentials. It's named as it was built, and its bonds show what it became. Only a few of the added and near atoms have a hole. Most near ones were picked for a bond to an added atom or for the largest change of their potential in our DFT code, so they aren't typical. Each charge has the spin that a search for lower electronic states found in our DFT code, and keeps it with the hole. Of the charges that stayed at the defect, those given are up to three that HSE06 has lowest as the Fermi level crosses the gap of Si₀.₇₅Ge₀.₂₅, with the one at its top, and the neutral one of a bare O vacancy. None under −4 was tried, and those over +4 only for some impurities and added protons. The defect's own images are removed by that model too, with static permittivities, and its cell is lined up with the clean stack at the far atoms. Each binding energy is calculated as a difference from the same line in a gas, and put on an absolute scale by the measured O 1s at 539.9 eV in H₂O (as given in Huang, J. Chem. Theory Comput., 20, 7990, 2024). A shift uses no measured value. The valence edge of Si₀.₇₅Ge₀.₂₅ is its bulk's, at the layer's middle in the clean stack, in each functional's own bands, and a crystal's includes spin–orbit coupling. Its distance from this cell's last filled level is our DFT code's, with r²SCAN's for PBEsol. A measurement from the Fermi level is higher by that level's height over the edge. Against measurements, this study's HSE06 values (r²SCAN's at metals) were off on average by 0.32 eV (28.4%) in 55 shifts of atoms at interfaces or defects (with the right sign in 50 of the 51 of 0.3 eV or more), 0.33 eV (12.1%) in 16 shifts between layers (with the right sign in 16 of the 16 of 0.3 eV or more) and 0.42 eV (42% of a typical shift of 1 eV) in 38 lines counted from another element's or from a metal's Fermi level. Our marks are 25% with nine right signs in ten for each of the first two groups, and 0.5 eV for the third. By those, the first misses. Without GeO₂'s values, whose miss led us to change Ge's PAW file, the first group was 0.29 eV (26.6%) off, and the first misses. 49 more measured values have no calculated one. A measured peak's assignment to a bonding is itself often inferred, and some were measured on another shell, as Ga's and Ge's 3d. Of the shifts in the first two groups, O's 12 were 0.50 eV (32.1%) off. As a test of the frozen core, HSE06's shifts between gas molecules were set against all-electron ΔSCF in PySCF: O 1s was, on average over 15 shifts, 0.02 eV (1%) off. Each value is one atom's, in one small model, and atoms of one bonding differ by a few tenths of an eV in a glass. The core is frozen but for the hole."}, {"for": ["50%: a dangling bond on Ge, backed by two Si and one Ge (built at H109), 0.5 Å into the Si₀.₅Ge₀.₅ from interface 2: O172, 3.4 Å from the defect's centre, with bonds to two Si"], "about": "XPS binding energies by ΔSCF in VASP 6.6.1, with plane waves to 420 eV and PAW potentials, in the screened hybrid HSE06, the meta-GGA r²SCAN and the GGA PBEsol, each self-consistent. A binding energy is the total energy with one core electron taken from one atom, less the ground state's, with the atoms held. The valence electrons relax about the hole. The hole is spherical and has no spin, and the other core electrons are frozen, so there are no multiplets, spin–orbit splittings, satellites or widths. The structures were relaxed beforehand in our DFT code's HSE06. The runs have the one k-point (¼, ¼, ¼). The electron leaves the cell, and the hole's periodic images are removed by this study's own solution of Komsa and Pasquarello's model, with the layers' calculated optical permittivities. That leaves a lone hole at its nearest interface, with the thick layer on each side going on for ever, and with any layer of under 8.5 Å between them as it is. No layer has free carriers. The defect has the lowest form that a search found near its site, from starts that were built by rule or proposed by learned potentials. It's named as it was built, and its bonds show what it became. Only a few of the added and near atoms have a hole. Most near ones were picked for a bond to an added atom or for the largest change of their potential in our DFT code, so they aren't typical. Each charge has the spin that a search for lower electronic states found in our DFT code, and keeps it with the hole. Of the charges that stayed at the defect, those given are up to three that HSE06 has lowest as the Fermi level crosses the gap of Si₀.₅Ge₀.₅, with the one at its top, and the neutral one of a bare O vacancy. None under −4 was tried, and those over +4 only for some impurities and added protons. The defect's own images are removed by that model too, with static permittivities, and its cell is lined up with the clean stack at the far atoms. Each binding energy is calculated as a difference from the same line in a gas, and put on an absolute scale by the measured O 1s at 539.9 eV in H₂O (as given in Huang, J. Chem. Theory Comput., 20, 7990, 2024). A shift uses no measured value. The valence edge of Si₀.₅Ge₀.₅ is its bulk's, at the layer's middle in the clean stack, in each functional's own bands, and a crystal's includes spin–orbit coupling. Its distance from this cell's last filled level is our DFT code's, with r²SCAN's for PBEsol. A measurement from the Fermi level is higher by that level's height over the edge. Against measurements, this study's HSE06 values (r²SCAN's at metals) were off on average by 0.32 eV (28.4%) in 55 shifts of atoms at interfaces or defects (with the right sign in 50 of the 51 of 0.3 eV or more), 0.33 eV (12.1%) in 16 shifts between layers (with the right sign in 16 of the 16 of 0.3 eV or more) and 0.42 eV (42% of a typical shift of 1 eV) in 38 lines counted from another element's or from a metal's Fermi level. Our marks are 25% with nine right signs in ten for each of the first two groups, and 0.5 eV for the third. By those, the first misses. Without GeO₂'s values, whose miss led us to change Ge's PAW file, the first group was 0.29 eV (26.6%) off, and the first misses. 49 more measured values have no calculated one. A measured peak's assignment to a bonding is itself often inferred, and some were measured on another shell, as Ga's and Ge's 3d. Of the shifts in the first two groups, O's 12 were 0.50 eV (32.1%) off. As a test of the frozen core, HSE06's shifts between gas molecules were set against all-electron ΔSCF in PySCF: O 1s was, on average over 15 shifts, 0.02 eV (1%) off. Each value is one atom's, in one small model, and atoms of one bonding differ by a few tenths of an eV in a glass. The core is frozen but for the hole."}, {"for": ["75%: a dangling bond on Ge, backed by two Ge and one Si (built at H109), 0.5 Å into the Si₀.₂₅Ge₀.₇₅ from interface 2: O172, 3.4 Å from the defect's centre, with bonds to two Si"], "about": "XPS binding energies by ΔSCF in VASP 6.6.1, with plane waves to 420 eV and PAW potentials, in the screened hybrid HSE06, the meta-GGA r²SCAN and the GGA PBEsol, each self-consistent. A binding energy is the total energy with one core electron taken from one atom, less the ground state's, with the atoms held. The valence electrons relax about the hole. The hole is spherical and has no spin, and the other core electrons are frozen, so there are no multiplets, spin–orbit splittings, satellites or widths. The structures were relaxed beforehand in our DFT code's HSE06. The runs have the one k-point (¼, ¼, ¼). The electron leaves the cell, and the hole's periodic images are removed by this study's own solution of Komsa and Pasquarello's model, with the layers' calculated optical permittivities. That leaves a lone hole at its nearest interface, with the thick layer on each side going on for ever, and with any layer of under 8.5 Å between them as it is. No layer has free carriers. The defect has the lowest form that a search found near its site, from starts that were built by rule or proposed by learned potentials. It's named as it was built, and its bonds show what it became. Only a few of the added and near atoms have a hole. Most near ones were picked for a bond to an added atom or for the largest change of their potential in our DFT code, so they aren't typical. Each charge has the spin that a search for lower electronic states found in our DFT code, and keeps it with the hole. Of the charges that stayed at the defect, those given are up to three that HSE06 has lowest as the Fermi level crosses the gap of Si₀.₂₅Ge₀.₇₅, with the one at its top, and the neutral one of a bare O vacancy. None under −4 was tried, and those over +4 only for some impurities and added protons. The defect's own images are removed by that model too, with static permittivities, and its cell is lined up with the clean stack at the far atoms. Each binding energy is calculated as a difference from the same line in a gas, and put on an absolute scale by the measured O 1s at 539.9 eV in H₂O (as given in Huang, J. Chem. Theory Comput., 20, 7990, 2024). A shift uses no measured value. The valence edge of Si₀.₂₅Ge₀.₇₅ is its bulk's, at the layer's middle in the clean stack, in each functional's own bands, and a crystal's includes spin–orbit coupling. Its distance from this cell's last filled level is our DFT code's, with r²SCAN's for PBEsol. A measurement from the Fermi level is higher by that level's height over the edge. Against measurements, this study's HSE06 values (r²SCAN's at metals) were off on average by 0.32 eV (28.4%) in 55 shifts of atoms at interfaces or defects (with the right sign in 50 of the 51 of 0.3 eV or more), 0.33 eV (12.1%) in 16 shifts between layers (with the right sign in 16 of the 16 of 0.3 eV or more) and 0.42 eV (42% of a typical shift of 1 eV) in 38 lines counted from another element's or from a metal's Fermi level. Our marks are 25% with nine right signs in ten for each of the first two groups, and 0.5 eV for the third. By those, the first misses. Without GeO₂'s values, whose miss led us to change Ge's PAW file, the first group was 0.29 eV (26.6%) off, and the first misses. 49 more measured values have no calculated one. A measured peak's assignment to a bonding is itself often inferred, and some were measured on another shell, as Ga's and Ge's 3d. Of the shifts in the first two groups, O's 12 were 0.50 eV (32.1%) off. As a test of the frozen core, HSE06's shifts between gas molecules were set against all-electron ΔSCF in PySCF: O 1s was, on average over 15 shifts, 0.02 eV (1%) off. Each value is one atom's, in one small model, and atoms of one bonding differ by a few tenths of an eV in a glass. The core is frozen but for the hole."}], "members": [{"member": "25%: a dangling bond on Ge, backed by three Si (built at H109), 0.6 Å into the Si₀.₇₅Ge₀.₂₅ from interface 2: O172, 3.3 Å from the defect's centre, with bonds to two Si", "HSE06": -0.04, "r²SCAN": -0.05}, {"member": "50%: a dangling bond on Ge, backed by two Si and one Ge (built at H109), 0.5 Å into the Si₀.₅Ge₀.₅ from interface 2: O172, 3.4 Å from the defect's centre, with bonds to two Si", "HSE06": -0.04, "r²SCAN": -0.05}, {"member": "75%: a dangling bond on Ge, backed by two Ge and one Si (built at H109), 0.5 Å into the Si₀.₂₅Ge₀.₇₅ from interface 2: O172, 3.4 Å from the defect's centre, with bonds to two Si", "HSE06": -0.06, "r²SCAN": -0.08}], "agreement": {"margin": 0.1, "r²SCAN against HSE06": {"on_each_member's_sign": {"agree": 0, "disagree": 0, "too_close_to_tell": 3}, "on_each_pair's_order": {"agree": 0, "disagree": 0, "too_close_to_tell": 3}, "mean_difference": -0.0133, "mean_absolute_difference_as_percent_of_the_mean_size": null, "mean_absolute_difference_in_changes_between_members_as_percent_of_their_mean_size": null}}}]}